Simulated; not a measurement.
{"formula": "SrLaFeTiO6", "space_group": "F-43m", "property": "dielectric response", "method": {"name": "r²SCAN+U (U = 2.5 eV on Fe and 1.4 eV on Ti) finite displacements for the vibrations and the Born charges, by forces and Berry phases, and HSE06 perturbation theory for the electronic permittivity, at 0 K, in its magnetic order and averaged over that order's domains", "program": "dft", "known_error": "In our tests of this method on magnetic insulators in which HSE06 gave a value, most of them with a U, the electronic permittivity was typically 5% from the measured one (12 crystals, whose mean errors reached 10%), and the static one typically 7% (15, many measured at room temperature, whose mean errors reached 21%)."}, "notes": ["Perturbation theory here doesn't take r²SCAN with spin, so the electronic permittivity is HSE06's, on the same structure.", "The indices and the reflectance, at normal incidence, hold well below the gap and above the vibrations, and the polarisability is by Clausius and Mossotti's relation.", "Tensors have x along a and y in the plane of a and b, and a Born tensor is that of the atom at its site's listed position, with a row for each direction of the field.", "The listed frequencies are harmonic, at Γ and transverse, with each degenerate set given once, and a negative one is imaginary. Stability away from Γ wasn't calculated.", "The remaining notes are on the crystal's structure and ground state.", "In our tests on oxides, the gap in r²SCAN with a U missed measured ones by 0.5 eV on average, and was about as often too wide as too narrow.", "r²SCAN+U can choose the wrong magnetic order, or give one to a crystal that really has none."], "values": {"static_permittivity": null, "electronic_permittivity": 5.1, "ionic_permittivity": null, "refractive_index": 2.26, "principal_refractive_indices": [2.257, 2.257, 2.257], "birefringence": 0.0, "reflectance_below_the_gap": 0.149, "electronic_polarisability_Å3_per_formula_unit": 16.6, "static_permittivity_tensor": null, "electronic_permittivity_tensor": [[5.1, 0, 0], [0, 5.1, 0], [0, 0, 5.1]], "born_charges_e": [{"site": "Sr", "mean": 2.54}, {"site": "La", "mean": 4.45}, {"site": "Fe", "mean": 4.5}, {"site": "Ti", "mean": 6.15}, {"site": "O", "mean": -2.94, "tensor": [[-4.46, 0, 0], [0, -2.18, -0.28], [0, -0.28, -2.18]]}], "infrared_active_frequencies_cm-1": [-13, 133, 241, 387, 416, 586], "permittivity_that_each_adds": null, "other_optical_frequencies_cm-1": [-185, 208, 531, 820], "highest_polar_longitudinal_frequency_cm-1": 765}, "structure": {"cell": {"a": 7.842}, "sites": [["Sr", "4a", 0, 0, 0], ["La", "4b", 0.5, 0.5, 0.5], ["Fe", "4c", 0.25, 0.25, 0.25], ["Ti", "4d", 0.75, 0.75, 0.75], ["O", "24g", 0.5029, 0.25, 0.25]], "relaxed_in": "r²SCAN+U (U = 2.5 eV on Fe and 1.4 eV on Ti)", "starting_structure": "a calculated one from the Materials Project"}, "ground_state": {"method": "r²SCAN+U", "program": "dft", "energy_above_hull_meV_per_atom": 43, "magnetic_order": "antiferromagnetic"}, "notes_on_the_results": {"notes": ["The static permittivity is too unsure to count as a result. A vibration at Γ is imaginary, at 185i cm⁻¹, so in r²SCAN+U the crystal would distort, unless zero-point motion or heat holds it. The ions' response holds only at a minimum. Moving the atoms along the vibration at 185i cm⁻¹ would lower the space group to I-4, R3 or Cm, or further, depending on how its components are combined. From the electrons and the real vibrations alone, the static permittivity would be 28.3. That leaves out a polar vibration that came out imaginary or at zero, so a real crystal's value may be far higher for a field along that vibration's dipole.", "The lowest optical vibration's kinetic energy is 100% O, and the highest one's 100% O.", "For comparison, the crystal was relaxed again and calculated wholly in PBEsol, with a U of 3.5 eV on Fe. Its volume there is 1.6% smaller. Its gap on the k-mesh is then 1.79 eV. That gives a mean electronic permittivity of 6.45 and no firm static one, with the lowest vibration at 195i cm⁻¹. That relaxation, and any run in PBEsol with phonons or Berry phases, count in this record's times, but not in its values."]}, "run_times": {"this_property": ["r²SCAN+U finite-difference Γ-point phonons with their ground state (20 atoms, 64 k-points, spin-polarised): 9.2 min on 16 vCPUs (AMD EPYC).", "r²SCAN+U single point with Berry-phase polarisation, 12 runs (20 atoms, 6×6×6 k-mesh, spin-polarised): 87 s to 4.1 min each on 16 vCPUs, summing to 30 min.", "r²SCAN+U single point with Berry-phase polarisation, 5 runs (20 atoms, 6×6×6 k-mesh, spin-polarised): 20 to 28 s each on one H100 GPU, summing to 1.9 min.", "HSE06 single point (20 atoms, 25 k-points, spin-polarised): 40 s on 16 vCPUs (AMD EPYC).", "HSE06 DFPT permittivity and Born charges with their ground state (20 atoms, 25 k-points, spin-polarised): 3.2 min on 32 vCPUs (AMD EPYC).", "PBEsol+U single point, 2 runs (20 atoms, spin-polarised): 25 s (32 k-points) and 80 s (196 k-points) on 4 vCPUs (AMD EPYC).", "PBEsol+U relaxation (20 atoms, 32 k-points, spin-polarised, 5 steps): 33 s on 4 vCPUs (Intel Xeon Platinum 8488C).", "PBEsol+U single point with band energies, 2 runs (20 atoms, 196 k-points, spin-polarised): 45 s (bands at 15 k-points) and 54 s (bands at 35 k-points) on 4 vCPUs (Intel Xeon 6975P-C).", "PBEsol+U DFPT Γ-point phonons, permittivity and Born charges with their ground state (20 atoms, 64 k-points, 128-point k-mesh for the field's response in a reduced basis, spin-polarised): 16 min on 16 vCPUs (AMD EPYC).", "Together these used 17 vCPU-hours and 1.9 min of an H100."]}}